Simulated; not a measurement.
{"formula": "RuAsTe", "space_group": "P2_1", "property": "relaxed structure and formation energy", "method": {"name": "r²SCAN", "program": "dft", "known_error": "On compounds other than oxides and halides in our tests, it missed measured formation enthalpies by 0.06 eV per atom and volumes by 1.6% on average. Its competing phases and elements may have used any of our builds. Put on one zero, their energies agreed within 0.13 meV per atom in nine of ten, but about one magnetic run in fifty ended in another state."}, "notes": ["A learned potential took the relaxation's first steps, and DFT finished it. No distortion of lower symmetry was looked for, except any that an order of spins or orbitals brings, so the crystal may be unstable against one.", "The values with spin–orbit coupling rest on a further run, with no atom moved. All the others leave it out.", "The hull is built from a list of measured and predicted phases of these elements, in the same method. Most of those were relaxed by a learned potential and then loosely by DFT, which in a few left the potential's cell as it was.", "In our tests the cohesive energies of 22 transition metals missed by 0.4 eV per atom on average, and a compound carries its elements' errors in proportion.", "A label such as Ru1 counts that element's sites, in the structure's order."], "caution": "Some of these results are doubtful; see the notes after them.", "structure": {"cell": {"a": 6.37, "b": 6.333, "c": 6.458, "beta": 113.32}, "sites": [["Ru", "2a", 0.2182, 0, 0.4665], ["Ru", "2a", 0.2312, 0.4988, 0.9495], ["As", "2a", 0.1501, 0.3526, 0.5772], ["As", "2a", 0.3534, 0.8596, 0.8699], ["Te", "2a", 0.1607, 0.1251, 0.0689], ["Te", "2a", 0.3476, 0.621, 0.3788]], "relaxed_in": "r²SCAN", "before_relaxation": {"source": "a calculated one from the Alexandria database", "space_group": "P2_1", "cell": {"a": 6.406, "b": 6.367, "c": 6.501, "beta": 113.51}, "sites": [["Ru", "2a", 0.2187, 0, 0.4657], ["Ru", "2a", 0.2315, 0.5003, 0.9488], ["As", "2a", 0.1498, 0.3518, 0.5766], ["As", "2a", 0.3542, 0.8581, 0.868], ["Te", "2a", 0.1611, 0.126, 0.0679], ["Te", "2a", 0.3476, 0.6223, 0.3776]]}}, "values": {"formation_energy_eV_per_atom": -0.392, "energy_above_hull_meV_per_atom": 82, "cohesive_energy_eV_per_atom": 4.2, "band_gap_eV": 0.98, "gap_is_direct": false, "least_direct_gap_eV": 1.12, "density_g_per_cm3": 8.43, "volume_Å3_per_atom": 19.93, "magnetic_order": "none", "formation_energy_with_spin_orbit_eV_per_atom": -0.386, "band_gap_with_spin_orbit_eV": 0.97, "least_direct_gap_with_spin_orbit_eV": 1.12, "dimensions_of_bonding": 3, "is_polar": true, "nearest_neighbours_Å": {"Ru–As": 2.43, "Ru–Te": 2.57}, "neighbours": {"Ru1": "3 As (1 at 2.43, 1 at 2.44 and 1 at 2.56 Å), 3 Te (1 at 2.57, 1 at 2.65 and 1 at 2.67 Å) and 1 Ru at 3.05 Å [RuAs₃Te₃ octahedron, angles 81 to 105°]", "Ru2": "3 As (1 at 2.43, 1 at 2.53 and 1 at 2.59 Å), 3 Te (2 at 2.58 and 1 at 2.68 Å) and 1 Ru at 3.05 Å [RuAs₃Te₃ octahedron, angles 80 to 104°]", "As1": "3 Ru (2 at 2.43 and 1 at 2.44 Å) and 1 Te at 2.72 Å", "As2": "3 Ru (1 at 2.53, 1 at 2.56 and 1 at 2.59 Å) and 1 Te at 2.69 Å", "Te1": "3 Ru (1 at 2.57 and 2 at 2.58 Å) and 1 As at 2.69 Å", "Te2": "3 Ru (1 at 2.65, 1 at 2.67 and 1 at 2.68 Å) and 1 As at 2.72 Å"}, "lowest_mixture_of_other_formulas": [{"formula": "RuAs2", "space_group": "Pnnm", "share_of_atoms": 0.5, "formation_energy_eV_per_atom": -0.451, "structure_is_from": "the Materials Project"}, {"formula": "RuTe2", "space_group": "Pnnm", "share_of_atoms": 0.5, "formation_energy_eV_per_atom": -0.398, "structure_is_from": "the Materials Project"}], "energy_above_that_mixture_meV_per_atom": 32}, "measured": ["Measured on RuAsTe (arsenopyrite type, P21/c): density 8.58 g/cm³ (298 K, X-ray density)."], "notes_on_the_results": {"notes": ["Through its 3 As, each Ru shares corners with 6 Ru (Ru–As–Ru 78 to 130°). That count leaves out Te.", "The formation energy is relative to hcp Ru, black As (not its usual form) and trigonal Te.", "The crystal lies 82 meV per atom above another structure of this formula, one from the Materials Project in space group P2_1/c. That structure has a formation energy of −0.475 eV per atom and 19.9 Å³ per atom, and is listed with 12 atoms in its primitive cell. On its own mesh of k-points, that structure's gap is 1.1 eV in r²SCAN. The Materials Project or the COD lists a sample in that space group.", "No moments survive from a start with parallel spins.", "The band gap is indirect, from the zone-boundary point k = (0.5, 0, 0) to Γ. The least direct gap lies at the zone-boundary point k = (0.5, 0, 0). Here k is in the reciprocal axes of the conventional cell.", "Without spin–orbit coupling, a narrow gap in r²SCAN of a compound of Sb, Te, Hg or Tl can be too wide as well as too narrow."]}, "run_times": {"relaxation_and_ground_state": ["The learned potential PET-MAD, first guess at the structure, which DFT may not use (12 atoms): 23 s on 4 vCPUs (Intel Xeon).", "r²SCAN single point, 3 runs (12 atoms): from 26 s (48 k-points) to 53 s (180 k-points) on 4 vCPUs, summing to 2.2 min.", "r²SCAN relaxation (12 atoms, 72 k-points, 7 steps): 11 s on 16 vCPUs (AMD EPYC).", "r²SCAN single point with band energies, 2 runs (12 atoms, 96 k-points): 15 s (bands at 94 k-points) and 32 s (bands at 180 k-points) on 16 vCPUs.", "r²SCAN single point with band energies (12 atoms, 96 k-points, bands at 17 k-points): 54 s on 4 vCPUs (Intel Xeon).", "r²SCAN+SOC single point with band energies (12 atoms, 48 k-points, bands at 12 k-points): 35 s on 16 vCPUs (AMD EPYC).", "Together these used 39 vCPU-minutes."]}}